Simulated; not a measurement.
{"formula": "ZrAs", "space_group": "P6_3/mmc", "property": "surface energy and work function", "of": {"face": "(1 0 -1 1)", "termination": "half a plane of As, with As at 0.27 Å and Zr at 0.91 Å beneath it as cut"}, "method": {"name": "r²SCAN on a slab", "program": "dft", "known_error": "In our r²SCAN tests, work functions were 0.2 eV too low on average and up to 0.7 (37 faces of 16 crystals), and five elements' mean surface energies within 21% of measurement; compounds' are untested."}, "notes": ["The surface stress is rough: in our test on one face of a metal, it went from 0.8 to 1.9 N/m with the mesh and the thickness.", "The cut leaves half of one plane on each side, and a face that ends in a whole plane can have very different values.", "The cut breaks 17.6 Zr–As (2.68 to 2.80 Å) and 5.9 Zr–Zr (3.74 Å) bonds per nm², for the two new faces together.", "The slab is bare and stoichiometric. A learned potential (PET-OMat) chose its cut and starting positions, from which r²SCAN relaxed it. A reconstruction may have been missed, and no other thickness was tried."], "caution": "The crystal's structure or ground state is in some doubt; see the notes after the results.", "structure": {"cell": {"a": 3.832, "c": 12.89}, "sites": [["Zr", "4f", "1/3", "2/3", 0.6168], ["As", "2a", 0, 0, 0], ["As", "2c", "1/3", "2/3", 0.25]], "relaxed_in": "r²SCAN", "starting_structure": "a measured one from the Crystallography Open Database", "slab": {"atoms": 64, "thickness_A": 12.9, "surface_cell": {"a": 7.66, "b": 13.45, "gamma": 81.8}}}, "values": {"surface_energy_J_per_m2": 1.38, "work_function_eV": 4.35, "tensile_surface_stress_averaged_over_directions_N_per_m": 0.9, "outer_atoms_move_out_from_slab_middle_A": {"As": 0.06}}, "ground_state": {"method": "r²SCAN", "program": "dft", "energy_above_hull_meV_per_atom": 0, "magnetic_order": "none"}, "notes_on_the_results": {"notes": ["Another cut of this face gives 1.35 J/m², as the mean of its two sides.", "The remaining notes are on the crystal's structure and ground state.", "Learned potentials relaxed some other structures of this formula and put them higher, and DFT didn't calculate them, so one may still be lower."]}, "run_times": {"this_property": ["The learned potential PET-OMat, first guess at the structure, which DFT may not use (8 atoms): 12 s on 4 vCPUs (AMD EPYC).", "The learned potential PET-OMat, screening and relaxations of candidate slabs, 3 runs (at most 112 atoms): from 17 s (1 face) to 4.1 min (13 faces) on 16 vCPUs (AMD EPYC), summing to 5.2 min.", "r²SCAN relaxation in a fixed cell, 4 runs (cell with vacuum): from 28 s (16 atoms, 60 k-points, 4 steps) to 2.0 min (32 atoms, 30 k-points, 5 steps) on 16 vCPUs (AMD EPYC), summing to 4.8 min.", "r²SCAN single point, 6 runs: from 27 s (16 atoms, 810 k-points) to 2.5 min (64 atoms, 40 k-points, cell with vacuum) on 16 vCPUs (AMD EPYC), summing to 7.3 min.", "r²SCAN single point, 2 runs (8 atoms): 74 s (1,500 k-points) and 2.1 min (1,575 k-points) on 4 vCPUs (AMD EPYC).", "Together these used 4.9 vCPU-hours.", "These runs were for 4 cuts of its faces together."]}}